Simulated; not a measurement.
{"formula": "InAl3Sb4", "space_group": "P-43m", "property": "point defect", "of": {"defect": "Sn on In's site"}, "method": {"name": "HSE06 supercell at one k-point, with the atoms held where r²SCAN+rVV10 left them after a search in PBEsol, and corrected for its size", "program": "VASP 6.6.1, with our DFT code for the band gap and the permittivities, and pydefect 0.10.1 for the correction", "known_error": "Twenty donors' levels were 0.13 eV from measured ones on average, but the eight deeper than 0.1 eV were 0.3 off and the worst 1.2."}, "notes": ["Charges from +1 to −1 were calculated, in a supercell of 48 atoms whose images lie 10.8 Å apart. There, at one mean-value k-point, away from Γ, VASP relaxed nine defect structures with PBEsol, and then, with r²SCAN+rVV10, the best at each charge that the defect held. A relaxation stops, often at its first step in the second functional, once it is predicted to gain under 4 meV more in the first or 8 meV in the second, and that gain is counted. One that runs out of steps may have up to 50 meV left. The size correction (after Kumagai and Oba) uses a static permittivity of 12.5.", "Only the nearest neighbours are listed, so longer bonds may be left out.", "The remaining notes are on the crystal's structure and ground state.", "Without spin–orbit coupling, a narrow gap in r²SCAN+rVV10 of a compound of Sb, Te, Hg or Tl can be too wide as well as too narrow.", "With spin–orbit coupling a gap in r²SCAN+rVV10 is usually too narrow, so it needn't be nearer the real one than the gap without."], "structure": {"cell": {"a": 6.245}, "sites": [["In", "1a", 0, 0, 0], ["Al", "3c", 0, 0.5, 0.5], ["Sb", "4e", 0.2582, 0.2582, 0.2582]], "relaxed_in": "r²SCAN+rVV10", "starting_structure": "an ordered model of a disordered alloy, made by putting other elements into a structure from the Materials Project or the Crystallography Open Database and relaxing it with the learned potential PET-OMat"}, "values": {"host_band_gap_eV": 1.51, "stable_charges": [1, 0], "transition_levels": [{"charges": "+1/0", "above_valence_band_eV": 1.45, "below_conduction_band_eV": 0.06}]}, "ground_state": {"method": "r²SCAN+rVV10", "program": "our DFT code", "energy_above_hull_meV_per_atom": 6, "magnetic_order": "none"}, "notes_on_the_results": {"notes": ["VASP then ran HSE06 on three of the defect's structures and on the perfect cell, with the atoms held. Those are the states that were stable in r²SCAN or might become so, and the hybrid hasn't tested any other charge. The valence-band top is the perfect cell's highest level, moved by r²SCAN's step from its k-point to the true top, and the gap of 1.5 eV is HSE06's by our DFT code. These values leave out spin–orbit coupling, which narrows the ground state's gap by 0.21 eV.", "As the Fermi level rises through the gap, the defect's charge goes from +1 to 0. (+1/0) lies 1.45 eV above the valence-band top and 0.06 eV below the conduction-band bottom. No negative state was found to be stable in the gap (though the crossing (0/−1) lies only 0.20 eV inside the conduction band).", "Counting from the valence-band top, the study from r²SCAN+rVV10's energies, in the same gap, has (+1/−1) at 1.45 eV.", "At a charge of +1, it has 4 Sb at 2.80 Å, where In had 4 Sb at 2.79 Å. At a charge of 0, with one unpaired electron and 60% of the atoms' spin on one Sn and three Sb, it has 4 Sb at 2.85 Å, where In had 4 Sb at 2.79 Å."]}, "run_times": {"this_property": ["Our DFT code, r²SCAN single point, 2 runs (8 atoms): 6 s (54 k-points) and 9 s (256 k-points) on 4 vCPUs (AMD EPYC).", "Our DFT code, r²SCAN single point with band energies, 3 runs (8 atoms): from 7 s (54 k-points, bands at 19 k-points) to 7 s (5×5×5 k-mesh, bands at 4 k-points) on 4 vCPUs (AMD EPYC), summing to 21 s.", "Our DFT code, HSE06 single point (8 atoms, 54 k-points): 21 s on 16 vCPUs (AMD EPYC).", "Our DFT code, r²SCAN DFPT Γ-point phonons, permittivity and Born charges with their ground state (8 atoms, 5×5×5 k-mesh, 7×7×7 k-mesh for the density and further k-points of its own for the field's response): 38 s on 16 vCPUs (AMD EPYC).", "pydefect, finite-size charge corrections, 10 runs: 2 to 3 s each on 4 vCPUs (AMD EPYC), summing to 21 s.", "Its runs, timed or not, include those on the perfect crystal, and the semilocal search for the defect's structures."]}}